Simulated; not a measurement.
{"formula": "CsLa2Ag3S5", "space_group": "Cmcm", "property": "spin–orbit splittings at the band edges", "method": {"name": "r²SCAN with spin–orbit coupling", "program": "dft", "known_error": "In our tests on 11 semiconductors with no atom heavier than tellurium, r²SCAN's split-off energies were typically 5% under the measured ones (in Carrier and Wei, arXiv:cond-mat/0403409), while its gaps are usually too narrow, and its spin splittings have had only one test against measurement (Sakano et al., arXiv:1205.3005)."}, "notes": ["The bands, and so the gap, were made self-consistent with spin–orbit coupling, with no atom moved.", "The crystal has an inversion, which with time reversal keeps every level twofold, so no band's spins are split.", "The remaining notes are on the crystal's structure and ground state.", "r²SCAN+rVV10 puts Cu's and Ag's filled d levels too high, so such a compound's gap is typically 0.6 to 1.1 eV too narrow, and can close."], "structure": {"cell": {"a": 4.275, "b": 14.834, "c": 17.516}, "sites": [["Cs", "4c", 0, 0.0678, 0.25], ["Ag", "4c", 0, 0.3488, 0.25], ["Ag", "8f", 0, 0.417, 0.5429], ["La", "8f", 0, 0.1904, 0.5954], ["S", "4c", 0, 0.7552, 0.25], ["S", "8f", 0, 0.1757, 0.0687], ["S", "8f", 0, 0.4354, 0.1174]], "relaxed_in": "r²SCAN+rVV10", "starting_structure": "a guess, made by putting other elements into another crystal's structure, and relaxing or resizing it with learned potentials"}, "values": {"r²SCAN_gap_without_the_coupling_eV": 2.12, "r²SCAN_gap_with_the_coupling_eV": 2.11, "valence_top_at": "Γ", "conduction_bottom_at": "Γ", "valence_spin_splitting_meV": 0, "valence_spin_splitting_coefficient_α_eV_Å": 0, "conduction_spin_splitting_meV": 0, "conduction_spin_splitting_coefficient_α_eV_Å": 0}, "ground_state": {"method": "r²SCAN+rVV10", "program": "dft", "energy_above_hull_meV_per_atom": 0, "magnetic_order": "none"}, "notes_on_the_results": {"notes": ["Without the coupling, neither edge is a threefold level that lies clear of the other bands, so no split-off energy is given."]}, "run_times": {"this_property": ["r²SCAN single point (22 atoms, 20 k-points): 25 s on 4 vCPUs (Intel Xeon).", "r²SCAN single point (22 atoms, 80 k-points): 20 s on 16 vCPUs (Intel Xeon).", "r²SCAN single point with band energies (22 atoms, 20 k-points, bands at 38 k-points): 16 s on 16 vCPUs (Intel Xeon).", "r²SCAN single point with band energies (22 atoms, 20 k-points, bands at 8 k-points): 22 s on 4 vCPUs (Intel Xeon).", "r²SCAN+SOC single point with band energies (22 atoms, 20 k-points, with a search for the band edges over many further k-points): 1.7 min on 16 vCPUs (Intel Xeon).", "Together these used 40 vCPU-minutes."]}}